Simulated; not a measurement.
{"formula": "BaPbSe2", "space_group": "Pmm2", "property": "spin–orbit splittings at the band edges", "method": {"name": "r²SCAN with spin–orbit coupling", "program": "dft", "known_error": "In our tests on 11 semiconductors with no atom heavier than tellurium, r²SCAN's split-off energies were typically 5% under the measured ones (in Carrier and Wei, arXiv:cond-mat/0403409), while its gaps are usually too narrow, and its spin splittings have had only one test against measurement (Sakano et al., arXiv:1205.3005)."}, "notes": ["The bands, and so the gap, were made self-consistent with spin–orbit coupling, with no atom moved.", "Coordinates of k are in the reciprocal axes of the conventional cell.", "The remaining notes are on the crystal's structure and ground state.", "Without spin–orbit coupling, the gap in r²SCAN+rVV10 of a compound of Pb, Bi or Po can be far wider than the real one, as it is in PbTe and Bi₂Te₃.", "With spin–orbit coupling a gap in r²SCAN+rVV10 is usually too narrow, so it needn't be nearer the real one than the gap without."], "structure": {"cell": {"a": 4.498, "b": 6.378, "c": 4.591}, "sites": [["Ba", "1a", 0, 0, 0], ["Pb", "1d", 0.5, 0.5, 0.4778], ["Se", "1b", 0, 0.5, 0.0553], ["Se", "1c", 0.5, 0, 0.4985]], "relaxed_in": "r²SCAN+rVV10", "starting_structure": "a calculated one from the Alexandria database"}, "values": {"r²SCAN_gap_without_the_coupling_eV": 1.43, "r²SCAN_gap_with_the_coupling_eV": 0.71, "valence_top_at": "near k = (0.03, 0.5, 0.49)", "conduction_bottom_at": "near k = (0.04, 0.5, 0.5)", "valence_spin_splitting_meV": 44, "valence_spin_splitting_coefficient_α_eV_Å": 0.71, "conduction_spin_splitting_meV": 300, "conduction_spin_splitting_coefficient_α_eV_Å": 3.3}, "ground_state": {"method": "r²SCAN+rVV10", "program": "dft", "energy_above_hull_meV_per_atom": 25, "magnetic_order": "none"}, "notes_on_the_results": {"notes": ["Without the coupling, the conduction edge at the zone-boundary point k = (0, 0.5, 0.5) has three levels within 1.34 eV. With it, the second pair of levels there lies 1.23 eV higher than the first, and the third 2.14 eV higher. The closest fit to one threefold level has a split-off energy of 1.41 eV. That doesn't count as a value, since levels so far apart may be unrelated, and fit by chance.", "Without the coupling, the valence edge isn't a threefold level that lies clear of the other bands, so it gets no split-off energy.", "Spins at the valence edge: the band's two branches lie 44 meV apart. The edge lies 0.037 Å⁻¹ from the zone-boundary point k = (0, 0.5, 0.5), where time reversal makes them meet, and 16 meV higher than the band there. Near that point they part by 2αk, with a linear coefficient α of 0.71 eV Å along [1 0 0], 0.31 along [0 1 0], and next to nothing at right angles to both. The spins circle round the point at right angles to k, in Rashba's pattern. Their component along any one axis makes up at most 84% of their squared length, with each direction of k weighted by its splitting squared. Rashba's pattern makes up 87% of the spins' squared length, with the same weights.", "Spins at the conduction edge: the band's two branches lie 296 meV apart. The edge lies 0.051 Å⁻¹ from the zone-boundary point k = (0, 0.5, 0.5), where time reversal makes them meet, and 98 meV lower than the band there. Near that point they part by 2αk, with a linear coefficient α of 3.27 eV Å along [1 0 0], 1.11 along [0 1 0], and next to nothing at right angles to both. The spins circle round the point at right angles to k, in Rashba's pattern. Their component along any one axis makes up at most 76% of their squared length, with each direction of k weighted by its splitting squared. Rashba's pattern makes up 93% of the spins' squared length, with the same weights."]}, "run_times": {"this_property": ["r²SCAN single point, 2 runs (4 atoms): 3 s (72 k-points) and 8 s (280 k-points) on 4 vCPUs (AMD EPYC).", "r²SCAN single point with band energies, 2 runs (4 atoms, 72 k-points): 6 s (bands at 22 k-points) and 9 s (bands at 108 k-points) on 4 vCPUs (AMD EPYC).", "r²SCAN+SOC single point with band energies (4 atoms, 72 k-points, with a search for the band edges over many further k-points): 15 s on 16 vCPUs (Intel Xeon).", "Together these used 5.7 vCPU-minutes."]}}